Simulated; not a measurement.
{"formula": "BaY2O4", "space_group": "Pnma", "property": "refractive index and optical absorption", "method": {"name": "r²SCAN by independent particles, moved to HSE06's gap, without excitons, local fields, phonons or spin–orbit coupling", "program": "dft", "known_error": "In our tests on 54 crystals with direct gaps over 1.2 eV, it missed the refractive index measured below the gap by 3% on average, while Abbe numbers were about a quarter too high, and absorption near the edge was often only half the measured."}, "notes": ["The remaining notes are on the crystal's structure and ground state.", "The gap in r²SCAN is typically 20 to 30% too narrow, by our tests."], "caution": "The crystal's structure or ground state is in some doubt; see the notes after the results.", "structure": {"cell": {"a": 10.412, "b": 3.455, "c": 12.126}, "sites": [["Ba", "4c", 0.2468, 0.25, 0.149], ["Y", "4c", 0.0736, 0.25, 0.3888], ["Y", "4c", 0.078, 0.25, 0.8911], ["O", "4c", 0.0709, 0.25, 0.5742], ["O", "4c", 0.2906, 0.25, 0.8406], ["O", "4c", 0.384, 0.25, 0.5183], ["O", "4c", 0.4814, 0.25, 0.283]], "relaxed_in": "r²SCAN", "starting_structure": "a calculated one from the Materials Project"}, "values": {"refractive_index_at_long_wavelengths": 1.94, "electronic_permittivity": 3.78, "refractive_index_at_589_nm": 1.98, "refractive_index_at_589_nm_by_polarisation": {"along a": 1.96, "along b": 1.99, "along c": 1.97}, "birefringence_at_long_wavelengths": 0.023, "birefringence_at_589_nm": 0.025, "abbe_number": 43, "onset_of_direct_absorption_at_1_per_μm_eV": 5.44, "onset_above_band_gap_eV": 0.6, "onset_of_direct_absorption_at_10_per_μm_eV": 6.52, "direct_absorption_at_589_nm_per_μm": 0, "efficiency_of_an_ideal_solar_cell_0.5_μm_thick_by_direct_absorption_percent": 0.0}, "ground_state": {"method": "r²SCAN", "program": "dft", "energy_above_hull_meV_per_atom": 0, "magnetic_order": "none"}, "notes_on_the_results": {"notes": ["Every transition is moved up by 0.98 eV, which makes the least direct gap 4.84 eV, as in HSE06. That is also its band gap.", "The transition across r²SCAN's least direct gap, at Γ, is forbidden or nearly so: its Kane energy 2|p|²/m is under 0.01 eV. The first transition at that point whose mean Kane energy is 1 eV or more lies 1.65 eV higher.", "Direct absorption that is under 1 per μm, but can still matter in a thick piece, begins at the least direct gap of 4.84 eV.", "Some polarisation reaches 1 per μm at 5.38 eV, and at 5.55 eV all of them do, a spread of 0.17 eV. By axis, it is first reached at 5.55 eV along a, 5.42 eV along b and 5.38 eV along c.", "Up to 12 eV, the mean ε₂, smoothed, has a peak of 5.4 at 8.2 eV.", "The onsets share the error of HSE06's gap. In our tests on crystals other than halides to which it gave 4 to 6 eV, HSE06 missed 14 measured band gaps by 0.4 eV on average, nearly always too narrow, and 28 edges of absorption by as much, either way.", "The remaining notes are on the crystal's structure and ground state.", "Learned potentials relaxed some other structures of this formula and put them higher, and DFT didn't calculate them, so one may still be lower."]}, "run_times": {"this_property": ["HSE06 single point (28 atoms, 12 k-points): 69 s on 16 vCPUs (AMD EPYC).", "r²SCAN single point with independent-particle optics, 2 runs (28 atoms, 40 k-points): 41 s (1 k-point for the optics, 111 empty bands) and 18 min (150 empty bands) on 4 vCPUs (AMD EPYC).", "Together these used 94 vCPU-minutes."]}}